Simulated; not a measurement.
{"series": "Ions by the loss of Me from MMe3(CO), in the gas", "what_changes": "the central atom, M", "about": "These values are gathered from the members' own records, and the series may have further members that aren't given here. A pair of members is compared in the methods that have both. The methods disagree on it if two put it in opposite orders, each by more than any stated margin, and it's otherwise too close to tell if one is within that margin. Signs are counted likewise. A percentage is null where the mean size is within the margin. Agreement between methods doesn't show that they're right.", "quantities": [{"quantity": "the threshold at 0 K of dissociative attachment, with the electron on what is lost, in eV", "methods_and_checks": ["A threshold is the least energy that an electron has to bring for the parts at rest, with no barrier or resonance calculated, and a negative one means that the step gives out energy. Single points in PySCF, in a triple-zeta basis with diffuse functions (quadruple zeta for CCSD(T)), on ωB97X-D3(BJ) structures, with a shared spin–orbit shift and, unless the value is vertical, zero-point energy. A member may never have been made. Each ion has the lowest form that any start reached. Other isomers weren't searched for, and may lie lower. Thresholds of attachment aren't checked against measurements."], "members": [{"member": "e⁻ + AlMe3(CO) → AlMe2(CO) + CH3⁻", "ωB97M-V": 3.05, "PBE0-D3(BJ)": 2.86, "r²SCAN-D4": 2.74, "B2GP-PLYP-D3(BJ)": 3.04, "CCSD(T)": 3.1}, {"member": "e⁻ + GaMe3(CO) → GaMe2(CO) + CH3⁻", "ωB97M-V": 3.01, "PBE0-D3(BJ)": 2.78, "r²SCAN-D4": 2.62, "B2GP-PLYP-D3(BJ)": 3.0, "CCSD(T)": 3.04}, {"member": "e⁻ + InMe3(CO) → InMe2(CO) + CH3⁻", "ωB97M-V": 2.73, "PBE0-D3(BJ)": 2.71, "r²SCAN-D4": 2.58, "B2GP-PLYP-D3(BJ)": 2.73, "CCSD(T)": 2.73}], "agreement": {"margin": 0.05, "all methods": {"on_each_member's_sign": {"agree": 3, "disagree": 0}, "on_each_pair's_order": {"agree": 1, "disagree": 0, "too_close_to_tell": 2}}, "PBE0-D3(BJ) against ωB97M-V": {"on_each_member's_sign": {"agree": 3, "disagree": 0}, "on_each_pair's_order": {"agree": 2, "disagree": 0, "too_close_to_tell": 1}, "mean_difference": -0.147, "mean_absolute_difference_as_percent_of_the_mean_size": 5.0, "mean_absolute_difference_in_changes_between_members_as_percent_of_their_mean_size": 65.6}, "r²SCAN-D4 against ωB97M-V": {"on_each_member's_sign": {"agree": 3, "disagree": 0}, "on_each_pair's_order": {"agree": 1, "disagree": 0, "too_close_to_tell": 2}, "mean_difference": -0.283, "mean_absolute_difference_as_percent_of_the_mean_size": 9.7, "mean_absolute_difference_in_changes_between_members_as_percent_of_their_mean_size": 75.0}, "B2GP-PLYP-D3(BJ) against ωB97M-V": {"on_each_member's_sign": {"agree": 3, "disagree": 0}, "on_each_pair's_order": {"agree": 2, "disagree": 0, "too_close_to_tell": 1}, "mean_difference": -0.00667, "mean_absolute_difference_as_percent_of_the_mean_size": 0.2, "mean_absolute_difference_in_changes_between_members_as_percent_of_their_mean_size": 3.1}, "CCSD(T) against ωB97M-V": {"on_each_member's_sign": {"agree": 3, "disagree": 0}, "on_each_pair's_order": {"agree": 2, "disagree": 0, "too_close_to_tell": 1}, "mean_difference": 0.0267, "mean_absolute_difference_as_percent_of_the_mean_size": 0.9, "mean_absolute_difference_in_changes_between_members_as_percent_of_their_mean_size": 15.6}}}, {"quantity": "the threshold at 0 K of dissociative ionisation, in eV", "methods_and_checks": ["A threshold is the least energy that an electron has to bring for the parts at rest, with no barrier or resonance calculated, and a negative one means that the step gives out energy. Single points in PySCF, in a triple-zeta basis with diffuse functions (quadruple zeta for CCSD(T)), on ωB97X-D3(BJ) structures, with a shared spin–orbit shift and, unless the value is vertical, zero-point energy. A member may never have been made. Each ion has the lowest form that any start reached. Other isomers weren't searched for, and may lie lower. The check that follows covers only the members that are marked as within it. On 16 measured thresholds of dissociative ionisation (of halomethanes, three hydrides and three carbonyls), ωB97M-V is off by a mean of 0.25 eV (2.1%), which passes the limit of 3% that was set beforehand, as do its trends."], "members": [{"member": "e⁻ + AlMe3(CO) → AlMe2(CO)⁺ + CH3 + 2 e⁻", "ωB97M-V": 9.24, "PBE0-D3(BJ)": 9.19, "r²SCAN-D4": 9.12, "B2GP-PLYP-D3(BJ)": 9.14, "CCSD(T)": 9.28}, {"member": "e⁻ + GaMe3(CO) → GaMe2(CO)⁺ + CH3 + 2 e⁻", "ωB97M-V": 8.87, "PBE0-D3(BJ)": 8.78, "r²SCAN-D4": 8.72, "B2GP-PLYP-D3(BJ)": 8.79, "CCSD(T)": 8.96}, {"member": "e⁻ + InMe3(CO) → InMe2(CO)⁺ + CH3 + 2 e⁻", "ωB97M-V": 8.36, "PBE0-D3(BJ)": 8.21, "r²SCAN-D4": 8.11, "B2GP-PLYP-D3(BJ)": 8.22, "CCSD(T)": 8.38}], "agreement": {"margin": 0.05, "all methods": {"on_each_member's_sign": {"agree": 3, "disagree": 0}, "on_each_pair's_order": {"agree": 3, "disagree": 0}}, "PBE0-D3(BJ) against ωB97M-V": {"on_each_member's_sign": {"agree": 3, "disagree": 0}, "on_each_pair's_order": {"agree": 3, "disagree": 0}, "mean_difference": -0.0967, "mean_absolute_difference_as_percent_of_the_mean_size": 1.1, "mean_absolute_difference_in_changes_between_members_as_percent_of_their_mean_size": 11.4}, "r²SCAN-D4 against ωB97M-V": {"on_each_member's_sign": {"agree": 3, "disagree": 0}, "on_each_pair's_order": {"agree": 3, "disagree": 0}, "mean_difference": -0.173, "mean_absolute_difference_as_percent_of_the_mean_size": 2.0, "mean_absolute_difference_in_changes_between_members_as_percent_of_their_mean_size": 14.8}, "B2GP-PLYP-D3(BJ) against ωB97M-V": {"on_each_member's_sign": {"agree": 3, "disagree": 0}, "on_each_pair's_order": {"agree": 3, "disagree": 0}, "mean_difference": -0.107, "mean_absolute_difference_as_percent_of_the_mean_size": 1.2, "mean_absolute_difference_in_changes_between_members_as_percent_of_their_mean_size": 6.8}, "CCSD(T) against ωB97M-V": {"on_each_member's_sign": {"agree": 3, "disagree": 0}, "on_each_pair's_order": {"agree": 3, "disagree": 0}, "mean_difference": 0.05, "mean_absolute_difference_as_percent_of_the_mean_size": 0.6, "mean_absolute_difference_in_changes_between_members_as_percent_of_their_mean_size": 8.0}}}, {"quantity": "the threshold at 0 K of dissociative attachment, with the electron on what remains, in eV", "methods_and_checks": ["A threshold is the least energy that an electron has to bring for the parts at rest, with no barrier or resonance calculated, and a negative one means that the step gives out energy. Single points in PySCF, in a triple-zeta basis with diffuse functions (quadruple zeta for CCSD(T)), on ωB97X-D3(BJ) structures, with a shared spin–orbit shift and, unless the value is vertical, zero-point energy. A member may never have been made. Each ion has the lowest form that any start reached. Other isomers weren't searched for, and may lie lower. Thresholds of attachment aren't checked against measurements."], "members": [{"member": "e⁻ + AlMe3(CO) → AlMe2(CO)⁻ + CH3", "note": "In ωB97M-V, AlMe2(CO)⁻ is a mixture of spins (⟨S²⟩ is 0.23, against 0.00 for a pure singlet), and no energy is corrected for that.", "ωB97M-V": 2.62, "PBE0-D3(BJ)": 2.2, "r²SCAN-D4": 1.97, "B2GP-PLYP-D3(BJ)": 2.56, "CCSD(T)": 2.49}, {"member": "e⁻ + GaMe3(CO) → GaMe2(CO)⁻ + CH3", "note": "In the reference determinant of CCSD(T), GaMe2(CO)⁻ is a mixture of spins (⟨S²⟩ is 0.32, against 0.00 for a pure singlet), which makes CCSD(T) less sure.", "ωB97M-V": 2.29, "PBE0-D3(BJ)": 1.94, "r²SCAN-D4": 1.61, "B2GP-PLYP-D3(BJ)": 2.12, "CCSD(T)": 2.19}, {"member": "e⁻ + InMe3(CO) → InMe2(CO)⁻ + CH3", "ωB97M-V": 1.6, "PBE0-D3(BJ)": 1.43, "r²SCAN-D4": 1.17, "B2GP-PLYP-D3(BJ)": 1.49, "CCSD(T)": 1.53}], "agreement": {"margin": 0.05, "all methods": {"on_each_member's_sign": {"agree": 3, "disagree": 0}, "on_each_pair's_order": {"agree": 3, "disagree": 0}}, "PBE0-D3(BJ) against ωB97M-V": {"on_each_member's_sign": {"agree": 3, "disagree": 0}, "on_each_pair's_order": {"agree": 3, "disagree": 0}, "mean_difference": -0.313, "mean_absolute_difference_as_percent_of_the_mean_size": 14.4, "mean_absolute_difference_in_changes_between_members_as_percent_of_their_mean_size": 24.5}, "r²SCAN-D4 against ωB97M-V": {"on_each_member's_sign": {"agree": 3, "disagree": 0}, "on_each_pair's_order": {"agree": 3, "disagree": 0}, "mean_difference": -0.587, "mean_absolute_difference_as_percent_of_the_mean_size": 27.0, "mean_absolute_difference_in_changes_between_members_as_percent_of_their_mean_size": 24.5}, "B2GP-PLYP-D3(BJ) against ωB97M-V": {"on_each_member's_sign": {"agree": 3, "disagree": 0}, "on_each_pair's_order": {"agree": 3, "disagree": 0}, "mean_difference": -0.113, "mean_absolute_difference_as_percent_of_the_mean_size": 5.2, "mean_absolute_difference_in_changes_between_members_as_percent_of_their_mean_size": 10.8}, "CCSD(T) against ωB97M-V": {"on_each_member's_sign": {"agree": 3, "disagree": 0}, "on_each_pair's_order": {"agree": 3, "disagree": 0}, "mean_difference": -0.1, "mean_absolute_difference_as_percent_of_the_mean_size": 4.6, "mean_absolute_difference_in_changes_between_members_as_percent_of_their_mean_size": 5.9}}}]}